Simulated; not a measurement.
{"material": "amorphous SiO₂/largely crystalline HfO₂ with an oxide layer of 75% Ca and 25% V", "family": "dipole layers between amorphous silica and largely crystalline hafnia", "design": {"dopant": "Ca", "codopant": "V", "share": 25}, "added_cations_1e14_per_cm2": {"Ca": 5.44, "V": 1.81}, "method": "Learned potentials made this structure. NEP89 quenched the two films, and PET-MAD relaxed them, and then, with every mass set to 25 u, melted the middle of the stack at 5000 K, held it at 3200 K for 4.5 ps, cooled it to 1400 K in 9 ps and then to 100 K, and relaxed it. r²SCAN at 500 eV (PAW, Γ point, dipole correction) then relaxed it for up to 12 steps, towards 0.12 eV/Å. Atoms tagged 0 stayed where the potentials put them, and those tagged 2 moved as one body. The undoped stacks' and crystalline oxides' values were calculated beforehand in the DFT code, with the same PAW files. A threshold shift is the vacuum step of a blank, which is the same stack with a layer of HfO₂, less this stack's.", "check_against_measurements": "This method missed its check: for six elements, differences between mean shifts were 0.32 V off, where 0.25 was allowed and predicting no change gives 0.44. That supports a large change's direction, and not its size. The other quantities are unchecked. No measured shift was compared for Ca. No measured shift was compared for V.", "limits": "There is no silicon channel, gate metal or fixed charge, and the layer was put at the interface by hand. The potentials have no explicit long-range electrostatics. PET-MAD's energies favour large dipoles more than r²SCAN's do, so it probably exaggerates differences between layers. The slab's free faces can set its gap. The melt's height is fixed by an assumed volume for each oxide, which the added thickness mostly repeats.", "note": "This is one small glass. Its step scatters from glass to glass by 0.6 to 1.2 V, depending on the layer, so only the mean of many is a prediction. A state's shares are as the DFT code divides it among the atoms, and another division would give other shares.", "zero_of_the_shifts": "The blank only adds HfO₂ to HfO₂, which should shift nothing, yet its vacuum step lies 0.26 ± 0.05 V from that of the stack with no layer, for an unknown cause. So the zero of these shifts is unsure by about that much, and those from the blank were mostly more negative than the measured ones.", "threshold_shift_of_all_cells_V": {"mean": -0.585, "standard_error": 0.078, "cells": 127, "mean_from_the_stack_with_no_layer": -0.326}, "r2SCAN": {"vacuum_step_hafnia_less_silica_eV": -1.617, "slab_gap_eV": 2.5, "highest_filled_state_shares": {"Si": 0.04, "O": 0.94, "Hf": 0.0, "Ca": 0.02, "V": 0.0}, "lowest_empty_state_shares": {"Si": 0.01, "O": 0.28, "Hf": 0.01, "Ca": 0.02, "V": 0.69}, "threshold_shift_V": 0.077, "largest_force_left_eV_per_angstrom": 0.093, "dopants": {"Ca": {"effective_coordination_number": 4.98, "oxygen_bond_angstrom": 2.344, "share_of_its_oxygens_on_Si": 0.48, "share_of_its_oxygens_on_Hf": 0.44}, "V": {"effective_coordination_number": 3.93, "oxygen_bond_angstrom": 1.724, "share_of_its_oxygens_on_Si": 0.33, "share_of_its_oxygens_on_Hf": 0.22}}, "Si_O_Si_bridges": 43, "oxygens_on_one_Si": 10, "O_O_bonds": 0}, "structure_from_the_learned_potentials": {"cell_angstrom": [10.5, 10.5, 29.0], "elements": "Si O Si O O O O Si Si Si O Si Si O O O O O Si O O O Si Si O O Si O O Si Si O Si O O O O O Si O O Si O O O O O Si Si O O O O Si Si O O O O O O Si Si O O O O Si O Si O O O Hf Hf O Hf Hf O Hf Hf O O O O O O O O O Hf Hf Hf O O O O O O O Hf Hf Hf Hf O O O O Hf O O O Hf O O Hf O O O O O Hf O O O O O Hf O O O O Hf O Hf Hf Hf Hf O O O O O Hf Ca O O Ca O O Ca Ca Ca O O O O Ca O O V V O", "tags": "1111100100001101100111010101011000010011100001010010110000011100101110112221112112112111112221111212111212121111121222121121221211121111121112211111111111111111111", "positions_angstrom": [[6.294, 6.892, 9.745], [0.251, 0.671, 12.686], [1.38, 4.044, 10.541], [3.486, 1.56, 12.461], [7.17, 0.364, 9.846], [4.228, 0.771, 6.116], [3.615, 0.023, 8.47], [0.256, 6.748, 10.24], [8.544, 1.323, 6.232], [1.654, 8.799, 6.736], [7.317, 7.693, 6.213], [6.32, 3.353, 6.268], [7.004, 5.811, 12.637], [7.134, 3.147, 10.197], [10.498, 6.438, 8.657], [5.771, 5.541, 13.58], [9.351, 7.28, 10.934], [3.289, 8.769, 6.567], [4.272, 9.977, 7.085], [6.527, 8.451, 10.025], [0.784, 2.743, 11.369], [6.65, 6.083, 11.076], [1.027, 1.058, 5.947], [5.792, 2.995, 9.31], [3.034, 5.487, 8.133], [4.62, 2.108, 10.029], [7.544, 6.204, 6.856], [8.317, 9.7, 14.716], [8.376, 9.32, 8.096], [3.446, 1.103, 14.116], [7.498, 3.128, 11.791], [3.107, 3.1, 7.242], [0.102, 6.146, 7.077], [7.594, 2.522, 5.683], [7.888, 10.376, 5.816], [8.036, 4.526, 12.448], [9.104, 5.886, 6.548], [1.35, 9.315, 8.278], [3.814, 1.028, 10.916], [9.833, 0.524, 10.053], [0.378, 5.225, 10.87], [2.081, 4.222, 7.777], [1.308, 1.248, 7.553], [0.946, 4.78, 6.77], [2.177, 1.953, 5.169], [2.934, 4.657, 10.697], [8.712, 1.345, 7.876], [6.352, 9.83, 10.866], [7.343, 9.203, 6.816], [6.665, 4.953, 6.275], [8.823, 2.156, 11.926], [1.139, 9.95, 5.689], [4.716, 10.189, 10.973], [3.884, 5.397, 9.519], [8.544, 0.18, 9.0], [5.803, 9.532, 7.208], [6.145, 2.661, 7.746], [0.892, 7.412, 6.428], [7.179, 6.339, 8.434], [5.485, 9.528, 18.203], [1.311, 3.55, 9.018], [10.173, 1.454, 11.374], [2.012, 0.276, 8.664], [4.918, 3.121, 5.431], [5.134, 4.445, 9.249], [10.025, 1.533, 5.587], [2.25, 0.686, 10.281], [9.344, 7.45, 12.538], [6.278, 2.61, 12.665], [3.613, 2.255, 5.942], [4.636, 6.814, 9.663], [6.956, 9.91, 12.309], [2.019, 9.442, 21.982], [9.025, 7.77, 23.112], [0.286, 5.334, 21.504], [8.998, 4.069, 18.061], [9.025, 2.421, 20.873], [8.973, 2.32, 16.839], [9.035, 4.344, 22.01], [3.826, 5.29, 17.664], [5.528, 7.681, 19.322], [7.276, 6.525, 23.24], [5.545, 1.534, 18.878], [7.282, 0.821, 20.665], [5.524, 1.378, 22.687], [3.682, 1.197, 17.066], [8.964, 1.5, 18.835], [0.388, 6.433, 15.908], [7.17, 3.574, 16.343], [5.481, 4.059, 18.262], [3.766, 0.042, 22.519], [7.268, 0.042, 22.531], [5.523, 7.778, 23.106], [3.775, 8.675, 19.794], [3.773, 3.407, 20.493], [1.959, 4.278, 17.905], [0.147, 3.581, 16.15], [3.778, 8.964, 23.822], [5.596, 6.558, 17.561], [9.026, 1.374, 22.703], [0.274, 0.114, 18.749], [2.004, 2.455, 16.886], [3.794, 0.122, 18.806], [3.786, 5.337, 21.503], [2.595, 6.961, 17.472], [2.025, 1.378, 22.684], [3.777, 6.044, 19.578], [2.014, 6.871, 21.306], [7.162, 5.089, 17.767], [3.795, 0.879, 20.696], [2.008, 1.62, 18.948], [7.293, 8.652, 19.699], [2.024, 2.455, 20.885], [5.536, 4.351, 21.999], [7.264, 6.035, 19.596], [0.265, 0.04, 22.53], [5.516, 6.87, 21.3], [3.776, 6.523, 23.243], [0.322, 1.252, 17.063], [0.271, 8.96, 23.831], [3.928, 3.773, 16.274], [7.252, 0.072, 18.698], [7.265, 8.963, 23.831], [0.307, 6.077, 19.419], [2.035, 4.348, 22.001], [0.276, 6.519, 23.249], [7.293, 3.395, 20.474], [7.291, 5.334, 21.502], [0.267, 3.413, 20.476], [0.307, 9.667, 15.365], [0.289, 8.658, 19.664], [5.525, 9.443, 21.97], [5.445, 2.4, 16.909], [8.8, 6.606, 17.586], [0.121, 5.169, 17.525], [9.032, 7.652, 19.36], [5.53, 2.453, 20.873], [2.022, 7.774, 23.111], [3.168, 10.04, 14.153], [2.053, 9.589, 18.138], [0.218, 0.843, 20.675], [9.029, 6.867, 21.304], [9.019, 9.438, 21.985], [2.089, 7.68, 19.32], [1.806, 9.138, 12.295], [2.187, 7.491, 14.068], [2.231, 1.986, 14.815], [4.503, 3.844, 13.701], [9.036, 9.465, 18.04], [1.961, 4.757, 14.054], [2.444, 8.857, 15.915], [9.162, 8.128, 16.018], [0.378, 2.974, 13.86], [4.858, 1.655, 14.787], [10.02, 8.826, 13.005], [7.924, 7.068, 13.212], [10.332, 6.282, 13.221], [6.826, 0.834, 13.93], [7.2, 1.084, 16.858], [9.301, 1.528, 14.808], [1.166, 6.204, 14.307], [9.778, 10.349, 14.238], [1.447, 7.666, 10.722]]}, "structure_after_r2SCAN": {"cell_angstrom": [10.5, 10.5, 29.0], "elements": "Si O Si O O O O Si Si Si O Si Si O O O O O Si O O O Si Si O O Si O O Si Si O Si O O O O O Si O O Si O O O O O Si Si O O O O Si Si O O O O O O Si Si O O O O Si O Si O O O Hf Hf O Hf Hf O Hf Hf O O O O O O O O O Hf Hf Hf O O O O O O O Hf Hf Hf Hf O O O O Hf O O O Hf O O Hf O O O O O Hf O O O O O Hf O O O O Hf O Hf Hf Hf Hf O O O O O Hf Ca O O Ca O O Ca Ca Ca O O O O Ca O O V V O", "tags": "1111100100001101100111010101011000010011100001010010110000011100101110112221112112112111112221111212111212121111121222121121221211121111121112211111111111111111111", "positions_angstrom": [[6.287, 6.868, 9.735], [0.287, 0.525, 12.588], [1.396, 3.976, 10.534], [3.529, 1.489, 12.384], [7.185, 0.362, 9.858], [4.228, 0.771, 6.116], [3.615, 0.023, 8.47], [0.234, 6.631, 10.229], [8.544, 1.323, 6.232], [1.654, 8.799, 6.736], [7.317, 7.693, 6.213], [6.32, 3.353, 6.268], [6.986, 5.715, 12.61], [7.15, 3.123, 10.168], [10.498, 6.438, 8.657], [5.75, 5.403, 13.533], [9.302, 7.139, 10.867], [3.289, 8.769, 6.567], [4.272, 9.977, 7.085], [6.541, 8.427, 9.966], [0.848, 2.639, 11.33], [6.646, 6.065, 11.071], [1.027, 1.058, 5.947], [5.795, 2.992, 9.299], [3.034, 5.487, 8.133], [4.628, 2.082, 9.99], [7.544, 6.204, 6.856], [8.374, 9.44, 14.611], [8.376, 9.32, 8.096], [3.485, 0.878, 13.965], [7.549, 3.04, 11.745], [3.107, 3.1, 7.242], [0.102, 6.146, 7.077], [7.594, 2.522, 5.683], [7.888, 10.376, 5.816], [8.032, 4.452, 12.406], [9.104, 5.886, 6.548], [1.35, 9.315, 8.278], [3.847, 0.967, 10.844], [9.87, 0.452, 9.996], [0.328, 5.102, 10.836], [2.081, 4.222, 7.777], [1.308, 1.248, 7.553], [0.946, 4.78, 6.77], [2.177, 1.953, 5.169], [2.924, 4.638, 10.695], [8.712, 1.345, 7.876], [6.383, 9.779, 10.834], [7.343, 9.203, 6.816], [6.665, 4.953, 6.275], [8.897, 2.102, 11.855], [1.139, 9.95, 5.689], [4.758, 10.142, 10.929], [3.872, 5.393, 9.526], [8.544, 0.18, 9.0], [5.803, 9.532, 7.208], [6.145, 2.661, 7.746], [0.892, 7.412, 6.428], [7.179, 6.339, 8.434], [5.482, 9.116, 17.94], [1.33, 3.517, 9.005], [10.231, 1.363, 11.31], [2.012, 0.276, 8.664], [4.918, 3.121, 5.431], [5.132, 4.442, 9.28], [10.025, 1.533, 5.587], [2.262, 0.638, 10.275], [9.318, 7.306, 12.458], [6.349, 2.467, 12.61], [3.613, 2.255, 5.942], [4.625, 6.806, 9.688], [7.02, 9.778, 12.264], [2.028, 9.003, 21.712], [9.034, 7.331, 22.843], [0.295, 4.895, 21.234], [8.992, 3.678, 17.849], [9.032, 1.988, 20.613], [8.972, 1.95, 16.639], [9.043, 3.905, 21.74], [3.846, 4.926, 17.413], [5.534, 7.275, 19.067], [7.284, 6.086, 22.97], [5.546, 1.12, 18.634], [7.279, 0.381, 20.401], [5.532, 0.939, 22.417], [3.682, 0.795, 16.824], [8.954, 1.08, 18.596], [0.487, 6.1, 15.741], [7.181, 3.187, 16.089], [5.5, 3.675, 18.028], [3.775, -0.396, 22.25], [7.276, -0.397, 22.261], [5.531, 7.34, 22.836], [3.789, 8.279, 19.56], [3.781, 2.988, 20.224], [1.98, 3.926, 17.692], [0.166, 3.227, 15.966], [3.786, 8.526, 23.553], [5.624, 6.172, 17.308], [9.034, 0.935, 22.433], [0.269, -0.308, 18.49], [2.009, 2.092, 16.714], [3.806, -0.278, 18.565], [3.795, 4.898, 21.233], [2.691, 6.63, 17.214], [2.033, 0.939, 22.415], [3.789, 5.645, 19.325], [2.023, 6.432, 21.036], [7.171, 4.7, 17.506], [3.804, 0.466, 20.448], [2.033, 1.213, 18.713], [7.299, 8.236, 19.431], [2.036, 2.03, 20.638], [5.545, 3.912, 21.73], [7.288, 5.622, 19.333], [0.274, -0.399, 22.26], [5.525, 6.431, 21.03], [3.784, 6.084, 22.973], [0.328, 0.892, 16.853], [0.28, 8.521, 23.561], [3.943, 3.423, 16.045], [7.255, -0.349, 18.432], [7.274, 8.524, 23.561], [0.307, 5.666, 19.173], [2.044, 3.909, 21.731], [0.285, 6.08, 22.98], [7.301, 2.962, 20.217], [7.299, 4.896, 21.232], [0.275, 2.981, 20.211], [0.376, 9.341, 15.185], [0.296, 8.236, 19.4], [5.533, 9.004, 21.701], [5.448, 2.027, 16.694], [8.819, 6.204, 17.304], [0.119, 4.784, 17.296], [9.039, 7.234, 19.093], [5.538, 2.022, 20.618], [2.03, 7.335, 22.841], [3.221, 9.815, 13.928], [2.062, 9.2, 17.908], [0.226, 0.407, 20.41], [9.037, 6.428, 21.035], [9.028, 8.999, 21.715], [2.115, 7.284, 19.062], [1.862, 8.999, 12.166], [2.235, 7.25, 13.882], [2.248, 1.702, 14.671], [4.532, 3.631, 13.577], [9.04, 9.055, 17.785], [1.972, 4.509, 13.812], [2.582, 8.586, 15.702], [9.177, 7.707, 15.711], [0.407, 2.723, 13.746], [4.902, 1.386, 14.633], [10.035, 8.692, 12.823], [7.927, 6.954, 13.219], [10.302, 6.153, 13.151], [6.946, 0.689, 13.882], [7.195, 0.702, 16.609], [9.295, 1.273, 14.64], [1.216, 5.966, 14.123], [9.821, 10.082, 14.115], [1.455, 7.504, 10.692]]}, "run_times": ["melt and quench of 2 cells with the learned potential PET-MAD, 64 runs (163 atoms): 2,409 to 5,309 s each on 4 vCPUs (AMD EPYC, Intel Xeon).", "r²SCAN relaxation, 127 runs (163 atoms): 123 to 1,104 s each on 16 vCPUs (AMD EPYC, Intel Xeon).", "HSE06 single point, 4 runs (163 atoms): 705 to 958 s each on 16 vCPUs (AMD EPYC, Intel Xeon)."]}